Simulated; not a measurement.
{"series": "Ions by the loss of OH from Sc(OH)X2, in the gas", "what_changes": "the ligand X", "about": "These values are gathered from the members' own records, and the series may have further members that aren't given here. A pair of members is compared in the methods that have both. The methods disagree on it if two put it in opposite orders, each by more than any stated margin, and it's otherwise too close to tell if one is within that margin. Signs are counted likewise. A percentage is null where the mean size is within the margin. Agreement between methods doesn't show that they're right.", "quantities": [{"quantity": "the threshold at 0 K of dissociative attachment, with the electron on what is lost, in eV", "methods_and_checks": ["A threshold is the least energy that an electron has to bring for the parts at rest, with no barrier or resonance calculated, and a negative one means that the step gives out energy. Single points in PySCF, in a triple-zeta basis with diffuse functions (quadruple zeta for CCSD(T)), on ωB97X-D3(BJ) structures, with a shared spin–orbit shift and, unless the value is vertical, zero-point energy. A member may never have been made. Each ion has the lowest form that any start reached. Other isomers weren't searched for, and may lie lower. Thresholds of attachment aren't checked against measurements."], "members": [{"member": "e⁻ + ScH2(OH) → ScH2 + OH⁻ (X = H)", "ωB97M-V": 3.85, "PBE0-D3(BJ)": 3.85, "r²SCAN-D4": 3.88, "B2GP-PLYP-D3(BJ)": 3.94, "CCSD(T)": 4.07}, {"member": "e⁻ + ScMe2(OH) → ScMe2 + OH⁻ (X = Me)", "ωB97M-V": 3.81, "PBE0-D3(BJ)": 3.75, "r²SCAN-D4": 3.75, "B2GP-PLYP-D3(BJ)": 3.85, "CCSD(T)": 3.96}, {"member": "e⁻ + ScEt2(OH) → ScEt2 + OH⁻ (X = Et)", "note": "ScEt2(OH) has 2 further Sc–C contacts at a bonding distance (2.58 Å) and 2 further Sc–H contacts at a bonding distance (2.21 Å).", "ωB97M-V": 3.98, "PBE0-D3(BJ)": 3.91, "r²SCAN-D4": 4.0, "B2GP-PLYP-D3(BJ)": 4.0, "CCSD(T)": 4.09}, {"member": "e⁻ + ScI2(OH) → ScI2 + OH⁻ (X = I)", "note": "ωB97M-V is 0.39 eV from CCSD(T) for this value, so the main value is unsure.", "ωB97M-V": 3.6, "PBE0-D3(BJ)": 3.75, "r²SCAN-D4": 3.94, "B2GP-PLYP-D3(BJ)": 3.84, "CCSD(T)": 3.99}, {"member": "e⁻ + Sc(NMe2)2(OH) → Sc(NMe2)2 + OH⁻ (X = NMe2, dimethylamido)", "ωB97M-V": 3.89, "PBE0-D3(BJ)": 3.78, "r²SCAN-D4": 3.79, "B2GP-PLYP-D3(BJ)": 3.85, "CCSD(T)": 3.87}, {"member": "e⁻ + Sc(NEtMe)2(OH) → Sc(NEtMe)2 + OH⁻ (X = NEtMe, ethylmethylamido)", "ωB97M-V": 3.88, "PBE0-D3(BJ)": 3.77, "r²SCAN-D4": 3.78, "B2GP-PLYP-D3(BJ)": 3.83}, {"member": "e⁻ + Sc(OH)(OEt)2 → Sc(OEt)2 + OH⁻ (X = OEt, ethoxo)", "ωB97M-V": 3.69, "PBE0-D3(BJ)": 3.63, "r²SCAN-D4": 3.65, "B2GP-PLYP-D3(BJ)": 3.67, "CCSD(T)": 3.71}, {"member": "e⁻ + Sc(OH)(OiPr)2 → Sc(OiPr)2 + OH⁻ (X = OiPr, isopropoxo)", "ωB97M-V": 3.69, "PBE0-D3(BJ)": 3.63, "r²SCAN-D4": 3.64, "B2GP-PLYP-D3(BJ)": 3.68}], "agreement": {"margin": 0.05, "all methods": {"on_each_member's_sign": {"agree": 8, "disagree": 0}, "on_each_pair's_order": {"agree": 14, "disagree": 7, "too_close_to_tell": 7}}, "PBE0-D3(BJ) against ωB97M-V": {"on_each_member's_sign": {"agree": 8, "disagree": 0}, "on_each_pair's_order": {"agree": 16, "disagree": 2, "too_close_to_tell": 10}, "mean_difference": -0.04, "mean_absolute_difference_as_percent_of_the_mean_size": 2.0, "mean_absolute_difference_in_changes_between_members_as_percent_of_their_mean_size": 56.2}, "r²SCAN-D4 against ωB97M-V": {"on_each_member's_sign": {"agree": 8, "disagree": 0}, "on_each_pair's_order": {"agree": 15, "disagree": 6, "too_close_to_tell": 7}, "mean_difference": 0.005, "mean_absolute_difference_as_percent_of_the_mean_size": 2.4, "mean_absolute_difference_in_changes_between_members_as_percent_of_their_mean_size": 93.2}, "B2GP-PLYP-D3(BJ) against ωB97M-V": {"on_each_member's_sign": {"agree": 8, "disagree": 0}, "on_each_pair's_order": {"agree": 16, "disagree": 2, "too_close_to_tell": 10}, "mean_difference": 0.0338, "mean_absolute_difference_as_percent_of_the_mean_size": 1.7, "mean_absolute_difference_in_changes_between_members_as_percent_of_their_mean_size": 67.7}, "CCSD(T) against ωB97M-V": {"on_each_member's_sign": {"agree": 6, "disagree": 0}, "on_each_pair's_order": {"agree": 8, "disagree": 3, "too_close_to_tell": 4}, "mean_difference": 0.145, "mean_absolute_difference_as_percent_of_the_mean_size": 4.0, "mean_absolute_difference_in_changes_between_members_as_percent_of_their_mean_size": 105.9}}}, {"quantity": "the threshold at 0 K of dissociative ionisation, in eV", "methods_and_checks": ["A threshold is the least energy that an electron has to bring for the parts at rest, with no barrier or resonance calculated, and a negative one means that the step gives out energy. Single points in PySCF, in a triple-zeta basis with diffuse functions (quadruple zeta for CCSD(T)), on ωB97X-D3(BJ) structures, with a shared spin–orbit shift and, unless the value is vertical, zero-point energy. A member may never have been made. Each ion has the lowest form that any start reached. Other isomers weren't searched for, and may lie lower. The check that follows covers only the members that are marked as within it. On 16 measured thresholds of dissociative ionisation (of halomethanes, three hydrides and three carbonyls), ωB97M-V is off by a mean of 0.25 eV (2.1%), which passes the limit of 3% that was set beforehand, as do its trends."], "members": [{"member": "e⁻ + ScH2(OH) → ScH2⁺ + OH + 2 e⁻ (X = H)", "note": "The methods disagree on the spin of ScH2⁺: the triplet is lower in PBE0-D3(BJ), by up to 0.02 eV. The relaxed ScH2⁺ is taken as the singlet in every method.", "ωB97M-V": 12.25, "PBE0-D3(BJ)": 12.17, "r²SCAN-D4": 12.22, "B2GP-PLYP-D3(BJ)": 12.42, "CCSD(T)": 12.55}, {"member": "e⁻ + ScMe2(OH) → ScMe2⁺ + OH + 2 e⁻ (X = Me)", "ωB97M-V": 11.52, "PBE0-D3(BJ)": 11.35, "r²SCAN-D4": 11.34, "B2GP-PLYP-D3(BJ)": 11.64, "CCSD(T)": 11.81}, {"member": "e⁻ + ScEt2(OH) → ScEt2⁺ (rearranged) + OH + 2 e⁻ (X = Et)", "note": "ScEt2(OH) has 2 further Sc–C contacts at a bonding distance (2.58 Å) and 2 further Sc–H contacts at a bonding distance (2.21 Å). ScEt2⁺ has 2 new Sc–C contacts at a bonding distance (2.35 Å). So this value isn't comparable with an intact ion's.", "ωB97M-V": 10.93, "PBE0-D3(BJ)": 10.76, "r²SCAN-D4": 10.76, "B2GP-PLYP-D3(BJ)": 11.01, "CCSD(T)": 11.12}, {"member": "e⁻ + ScI2(OH) → ScI2⁺ + OH + 2 e⁻ (X = I)", "ωB97M-V": 12.52, "PBE0-D3(BJ)": 12.28, "r²SCAN-D4": 12.25, "B2GP-PLYP-D3(BJ)": 12.45, "CCSD(T)": 12.61}, {"member": "e⁻ + Sc(NMe2)2(OH) → Sc(NMe2)2⁺ + OH + 2 e⁻ (X = NMe2, dimethylamido)", "ωB97M-V": 10.86, "PBE0-D3(BJ)": 10.66, "r²SCAN-D4": 10.62, "B2GP-PLYP-D3(BJ)": 10.89, "CCSD(T)": 11.03}, {"member": "e⁻ + Sc(NEtMe)2(OH) → Sc(NEtMe)2⁺ (rearranged) + OH + 2 e⁻ (X = NEtMe, ethylmethylamido)", "note": "Sc(NEtMe)2⁺ has 2 new Sc–C contacts at a bonding distance (2.62 Å). So this value isn't comparable with an intact ion's.", "ωB97M-V": 10.38, "PBE0-D3(BJ)": 10.18, "r²SCAN-D4": 10.18, "B2GP-PLYP-D3(BJ)": 10.36}, {"member": "e⁻ + Sc(OH)(OEt)2 → Sc(OEt)2⁺ + OH + 2 e⁻ (X = OEt, ethoxo)", "ωB97M-V": 10.98, "PBE0-D3(BJ)": 10.81, "r²SCAN-D4": 10.77, "B2GP-PLYP-D3(BJ)": 11.01, "CCSD(T)": 11.14}, {"member": "e⁻ + Sc(OH)(OiPr)2 → Sc(OiPr)2⁺ + OH + 2 e⁻ (X = OiPr, isopropoxo)", "ωB97M-V": 10.92, "PBE0-D3(BJ)": 10.73, "r²SCAN-D4": 10.69, "B2GP-PLYP-D3(BJ)": 10.94}], "agreement": {"margin": 0.05, "all methods": {"on_each_member's_sign": {"agree": 8, "disagree": 0}, "on_each_pair's_order": {"agree": 24, "disagree": 0, "too_close_to_tell": 4}}, "PBE0-D3(BJ) against ωB97M-V": {"on_each_member's_sign": {"agree": 8, "disagree": 0}, "on_each_pair's_order": {"agree": 26, "disagree": 0, "too_close_to_tell": 2}, "mean_difference": -0.177, "mean_absolute_difference_as_percent_of_the_mean_size": 1.6, "mean_absolute_difference_in_changes_between_members_as_percent_of_their_mean_size": 5.8}, "r²SCAN-D4 against ωB97M-V": {"on_each_member's_sign": {"agree": 8, "disagree": 0}, "on_each_pair's_order": {"agree": 25, "disagree": 0, "too_close_to_tell": 3}, "mean_difference": -0.191, "mean_absolute_difference_as_percent_of_the_mean_size": 1.7, "mean_absolute_difference_in_changes_between_members_as_percent_of_their_mean_size": 9.2}, "B2GP-PLYP-D3(BJ) against ωB97M-V": {"on_each_member's_sign": {"agree": 8, "disagree": 0}, "on_each_pair's_order": {"agree": 24, "disagree": 0, "too_close_to_tell": 4}, "mean_difference": 0.045, "mean_absolute_difference_as_percent_of_the_mean_size": 0.6, "mean_absolute_difference_in_changes_between_members_as_percent_of_their_mean_size": 10.8}, "CCSD(T) against ωB97M-V": {"on_each_member's_sign": {"agree": 6, "disagree": 0}, "on_each_pair's_order": {"agree": 14, "disagree": 0, "too_close_to_tell": 1}, "mean_difference": 0.2, "mean_absolute_difference_as_percent_of_the_mean_size": 1.7, "mean_absolute_difference_in_changes_between_members_as_percent_of_their_mean_size": 11.4}}}, {"quantity": "the threshold at 0 K of dissociative attachment, with the electron on what remains, in eV", "methods_and_checks": ["A threshold is the least energy that an electron has to bring for the parts at rest, with no barrier or resonance calculated, and a negative one means that the step gives out energy. Single points in PySCF, in a triple-zeta basis with diffuse functions (quadruple zeta for CCSD(T)), on ωB97X-D3(BJ) structures, with a shared spin–orbit shift and, unless the value is vertical, zero-point energy. A member may never have been made. Each ion has the lowest form that any start reached. Other isomers weren't searched for, and may lie lower. Thresholds of attachment aren't checked against measurements."], "members": [{"member": "e⁻ + ScH2(OH) → ScH2⁻ + OH (X = H)", "note": "In ωB97M-V, ScH2⁻ is a mixture of spins (⟨S²⟩ is 0.46, against 0.00 for a pure singlet), and no energy is corrected for that.", "ωB97M-V": 4.91, "PBE0-D3(BJ)": 4.66, "r²SCAN-D4": 4.66, "B2GP-PLYP-D3(BJ)": 5.04, "CCSD(T)": 5.01}, {"member": "e⁻ + ScMe2(OH) → ScMe2⁻ + OH (X = Me)", "note": "In the reference determinant of CCSD(T), ScMe2⁻ is a mixture of spins (⟨S²⟩ is 0.45, against 0.00 for a pure singlet), which makes CCSD(T) less sure.", "ωB97M-V": 4.79, "PBE0-D3(BJ)": 4.67, "r²SCAN-D4": 4.63, "B2GP-PLYP-D3(BJ)": 4.81, "CCSD(T)": 4.78}, {"member": "e⁻ + ScEt2(OH) → ScEt2⁻ + OH (X = Et)", "note": "ScEt2(OH) has 2 further Sc–C contacts at a bonding distance (2.58 Å) and 2 further Sc–H contacts at a bonding distance (2.21 Å). In the reference determinant of CCSD(T), ScEt2⁻ is a mixture of spins (⟨S²⟩ is 0.40, against 0.00 for a pure singlet), which makes CCSD(T) less sure.", "ωB97M-V": 4.93, "PBE0-D3(BJ)": 4.83, "r²SCAN-D4": 4.88, "B2GP-PLYP-D3(BJ)": 4.96, "CCSD(T)": 4.91}, {"member": "e⁻ + ScI2(OH) → ScI2⁻ + OH (X = I)", "note": "ωB97M-V is 0.36 eV from CCSD(T) for this value, so the main value is unsure. In ωB97M-V, ScI2⁻ is a mixture of spins (⟨S²⟩ is 0.23, against 0.00 for a pure singlet), and no energy is corrected for that.", "ωB97M-V": 3.6, "PBE0-D3(BJ)": 3.7, "r²SCAN-D4": 3.8, "B2GP-PLYP-D3(BJ)": 3.94, "CCSD(T)": 3.96}, {"member": "e⁻ + Sc(NMe2)2(OH) → Sc(NMe2)2⁻ + OH (X = NMe2, dimethylamido)", "ωB97M-V": 4.98, "PBE0-D3(BJ)": 4.87, "r²SCAN-D4": 4.97, "B2GP-PLYP-D3(BJ)": 5.02, "CCSD(T)": 4.85}, {"member": "e⁻ + Sc(NEtMe)2(OH) → Sc(NEtMe)2⁻ + OH (X = NEtMe, ethylmethylamido)", "ωB97M-V": 4.99, "PBE0-D3(BJ)": 4.89, "r²SCAN-D4": 4.88, "B2GP-PLYP-D3(BJ)": 5.03}, {"member": "e⁻ + Sc(OH)(OEt)2 → Sc(OEt)2⁻ + OH (X = OEt, ethoxo)", "ωB97M-V": 4.72, "PBE0-D3(BJ)": 4.64, "r²SCAN-D4": 4.76, "B2GP-PLYP-D3(BJ)": 4.78, "CCSD(T)": 4.66}, {"member": "e⁻ + Sc(OH)(OiPr)2 → Sc(OiPr)2⁻ + OH (X = OiPr, isopropoxo)", "ωB97M-V": 4.7, "PBE0-D3(BJ)": 4.64, "r²SCAN-D4": 4.74, "B2GP-PLYP-D3(BJ)": 4.78}], "agreement": {"margin": 0.05, "all methods": {"on_each_member's_sign": {"agree": 8, "disagree": 0}, "on_each_pair's_order": {"agree": 16, "disagree": 7, "too_close_to_tell": 5}}, "PBE0-D3(BJ) against ωB97M-V": {"on_each_member's_sign": {"agree": 8, "disagree": 0}, "on_each_pair's_order": {"agree": 19, "disagree": 0, "too_close_to_tell": 9}, "mean_difference": -0.09, "mean_absolute_difference_as_percent_of_the_mean_size": 2.4, "mean_absolute_difference_in_changes_between_members_as_percent_of_their_mean_size": 23.9}, "r²SCAN-D4 against ωB97M-V": {"on_each_member's_sign": {"agree": 8, "disagree": 0}, "on_each_pair's_order": {"agree": 18, "disagree": 4, "too_close_to_tell": 6}, "mean_difference": -0.0375, "mean_absolute_difference_as_percent_of_the_mean_size": 2.3, "mean_absolute_difference_in_changes_between_members_as_percent_of_their_mean_size": 39.1}, "B2GP-PLYP-D3(BJ) against ωB97M-V": {"on_each_member's_sign": {"agree": 8, "disagree": 0}, "on_each_pair's_order": {"agree": 20, "disagree": 0, "too_close_to_tell": 8}, "mean_difference": 0.0925, "mean_absolute_difference_as_percent_of_the_mean_size": 2.0, "mean_absolute_difference_in_changes_between_members_as_percent_of_their_mean_size": 24.2}, "CCSD(T) against ωB97M-V": {"on_each_member's_sign": {"agree": 6, "disagree": 0}, "on_each_pair's_order": {"agree": 12, "disagree": 1, "too_close_to_tell": 2}, "mean_difference": 0.04, "mean_absolute_difference_as_percent_of_the_mean_size": 2.4, "mean_absolute_difference_in_changes_between_members_as_percent_of_their_mean_size": 38.4}}}]}